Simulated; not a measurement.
{"formula": "CsKTlCl3", "space_group": "P2_1/m", "property": "effective masses", "method": {"name": "r²SCAN+rVV10 without spin–orbit coupling or phonons, as the bare bands' conductivity masses, averaged over each edge's carriers at 300 K", "program": "The DFT code and BoltzTraP2 26.3.1"}, "notes": ["A carrier's mass is the harmonic mean over directions.", "The distance to the next band is the least at one k-point, among the states within 0.1 eV of the edge.", "Spin–orbit coupling on its heavy atoms can change the masses markedly.", "Values are capped at 50 mₑ. A heavier mass is only rough, and the interpolation's noise can make it far too light.", "Coordinates of k are in the reciprocal axes of the conventional cell.", "The remaining notes are on the crystal's structure and ground state.", "Without spin–orbit coupling, the gap in r²SCAN+rVV10 of a halide of Tl or Pb is typically about 10% too narrow.", "With spin–orbit coupling a gap in r²SCAN+rVV10 is usually too narrow, so it needn't be nearer the real one than the gap without."], "caution": "Some of these results are doubtful; see the notes after them.", "values": {"electron_mass_mₑ": 1.6, "electron_masses_by_direction_mₑ": {"along b": 0.55, "across that direction": "over 50"}, "electron_density_of_states_mass_mₑ": 9.0, "effective_density_of_conduction_states_at_300_K_per_cm3": 6.8e+20, "conduction_bottom_at": "near k = (0.48, 0.48, −0.42)", "distance_to_the_next_conduction_band_eV": 0.0, "hole_mass_mₑ": 8.4, "hole_masses_by_direction_mₑ": {"along b": 6.8, "at 2° from [10−1]": 7.0, "at 25° from [101]": 14}, "hole_density_of_states_mass_mₑ": 13, "effective_density_of_valence_states_at_300_K_per_cm3": 1.1e+21, "valence_top_at": "near k = (0.18, 0.35, −0.42)", "distance_to_the_next_valence_band_eV": 0.0}, "structure": {"cell": {"a": 7.986, "b": 4.397, "c": 12.03, "beta": 102.99}, "sites": [["Cs", "2e", 0.1581, 0.25, 0.2012], ["K", "2e", 0.735, 0.25, 0.451], ["Tl", "2e", 0.3676, 0.25, 0.8575], ["Cl", "2e", 0.0592, 0.25, 0.6556], ["Cl", "2e", 0.54, 0.25, 0.6477], ["Cl", "2e", 0.7663, 0.25, 0.0087]], "relaxed_in": "r²SCAN+rVV10", "starting_structure": "a calculated one from the Alexandria database"}, "ground_state": {"method": "r²SCAN+rVV10", "program": "dft", "energy_above_hull_meV_per_atom": 47, "magnetic_order": "none"}, "notes_on_the_results": {"notes": ["Electrons, whose edge lies at a point near k = (0.48, 0.48, −0.42): 0.55 mₑ along b and over 230 across that direction, with a harmonic mean of 1.65. Their density-of-states mass, with all bands and valleys, is 9.00 mₑ. At the edge's own wavevector, the next band lies 0.02 eV higher. Among the states within 0.1 eV of the edge, that vertical distance falls to zero."], "on_the_method": {"known_error": "We have no test on bands as narrow as its holes', whose masses depend strongly on the functional, and whose real carriers often hop as small polarons."}}, "run_times": {"this_property": ["r²SCAN+rVV10 single point with band energies, 6 runs (12 atoms, 24 k-points): from 9 s (bands at 46 k-points) to 29 s (bands at 320 k-points) on 16 vCPUs (Intel Xeon), summing to 1.7 min.", "r²SCAN+rVV10 single point with band energies (12 atoms, 24 k-points, bands at 2 k-points): 12 s on 4 vCPUs (Intel Xeon).", "BoltzTraP2, band interpolation and Boltzmann transport (12 atoms, 4 bands, 705 irreducible k-points): 19 s on 4 vCPUs (Intel Xeon).", "Together these used 29 vCPU-minutes."]}}